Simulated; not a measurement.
{"film": "Mo", "face": "Mo(111)", "precursor": "Mo(CH2CHCH2)Cp(CO)2", "co_reactants": ["CH3OH"], "abbreviations": {"CpH": "cyclopentadiene, C5H6", "Cp": "cyclopentadienyl, C5H5"}, "about": "A calculated cycle of thermal atomic layer deposition (ALD), in growth on one face of the film itself, so it says nothing of nucleation on another material. Its values are calculated, and use a measurement only where they say so. The precursor and the process may never have been tried, and volatility wasn't calculated. * marks an adsorbed species, (g) a gas and (s) a solid. Formulas show which atoms are joined, and no multiple bonds.", "caveat": "In rev-vdW-DF2's tests of this slab with Cl, CO and an adatom, a finer k-mesh than the energies' moved an energy of adsorption by up to 0.03 eV (1.5%), a wider cell (where the site was the same) by 0.010 eV (0.6%), and more held layers by 0.06 eV (3.7%), where the percentages are of those energies' mean size.", "series": ["Thermal ALD on Mo(111) with CH3OH, in which the metal's precursor changes", "Thermal ALD on Mo(111) from Mo(CH2CHCH2)Cp(CO)2, in which the co-reactant changes", "Thermal ALD from Mo(CH2CHCH2)Cp(CO)2 and CH3OH, in which the film or its face changes"], "conditions": "Mo(CH2CHCH2)Cp(CO)2 at 10 Pa for 2 s, then CH3OH at 100 Pa for 10 s, each followed by 5 s in vacuum.", "method": {"slab": "The slab was cut from the crystal at rev-vdW-DF2's lattice (a = 3.149 Å), and is 9.7 Å thick, with its lowest 50% of atoms held. In rev-vdW-DF2 its surface energy is 8% above that of the lowest face that was tried, (110).", "dft": "Plane-wave PAW DFT in our DFT code. Each adsorbed fragment and each step was calculated alone on a slab about 11 to 14 Å wide. Learned potentials proposed poses and paths, and rev-vdW-DF2 gave the structures and the adsorbates' harmonic vibrations. r²SCAN+rVV10, optB88-vdW and RPBE are single points on those. optB88-vdW is close kin to rev-vdW-DF2, so their agreement shows little. RPBE has no dispersion, and can leave a molecule unbound on those structures, which acts as a false barrier to its landing, so its kinetics means little for bulky precursors.", "network": "The steps were listed by rule: the loss of each ligand, the scissions of small fragments, chosen transfers of H and of ligands, and the ways to volatile products. A step outside that list may be faster. A metal complex or silane that any of our cycles doses is taken only in the pose in which it lands, even where a step makes it on the face. Some have a form that is lower by 0.2 to about 2 eV, so such a step can be far too slow. A larger ligand breaks down only by the one or two routes that a rough search with the learned potential PET-MAD found easiest, and takes H in one order. That choice matters: for one Ru precursor, adding other cycles' carbon fragments cut the growth 7 to 600 times, and the precursor's own deposition thousands of times.", "rates": "Harmonic transition-state theory, on the adsorbates' own modes less a saddle's lowest, with those under 50 cm⁻¹ raised to that, and ideal gases with their full entropy. There's no tunnelling, and equivalent paths count once. Diffusion and a molecule's landing in its adsorbed state are assumed to have no barrier. An atom joins or leaves a solid, with no barrier, as a bare adatom. On a flat face a lone one usually lies well above the solid, so the last ligand may leave more easily at a real step or island. A metal atom can also do so with one of the face's O, as at a kink, and in a further run with one halogen. Either can give etching, which may or may not be real. Where DFT's layers of a compound film's own elements, or of Al or Zn, gather into islands, atoms also pass straight between those and the solids, which can speed etching as well as growth, though a step's values are a lone adatom's. Other atoms first have to leave theirs.", "simulation": "Our own mean-field rate equations, with 15 sites a nm² and nothing fitted to measurements, ran from the clean face for up to 100 cycles. Residues can go on building up for thousands, so even a growth that isn't marked as still changing may later fall, or stop. By-products never return, one with a metal, Si or B but no C or H leaves no faster than its vapour pressure in that functional allows (where it isn't also a reactant, and the calculated solids and 100 Pa of O2 can make it up; RPBE's is often many powers of ten above the others', and can give false etching), and the face keeps its structure. In a cycle, residues stay on top and block the face, and a solid that their chemical potentials favour is only noted. The precursor was also run by itself, on the steps that all its cycles on this face share, and once more with its metal's carbides, nitrides, oxides and phosphides free to grow and one atomic layer of the film within reach. Any carbon of its own can also become graphite, with no barrier, in a third such run, and in no other. In those three its own O, and its N except on a nitride, are crowded as its other fragments are. No other solid has a surface of its own, so the model can miss the growth of an oxide that ends a real window. The cycles ended sooner only where they repeated exactly, or were very slow to integrate. Any others are marked as still changing if their deposit varied by over 5% plus 0.005 atoms a nm² in the last 30, unless they swing. A swing's mean can depend on the time steps. Bare foreign adatoms that are under 1e-20 a site name no solid, unless the face also holds islands of them, or bare carbon chains.", "crowding": "A fragment's binding weakens as in DFT's layers of it, or of one with the same two or more atoms other than H, and steeply beyond the densest, which a small cell can make too sharp for a large ligand. Any other, and NH3, is raised by the layer's spreading pressure times its van der Waals footprint, and if it's volatile by at most its binding. Any attraction in DFT's layers is left out, unless single atoms gather into islands. A gas with a calculated vapour pressure counts as volatile above 1e-4 Pa, a sharp switch that can itself start or stop the growth. Only this cycle's own layers lend their curves, so another cycle on this face may crowd the same fragment differently. A molecule that may lie on top of the layer takes almost no room, so one that evaporates slowly can pile up past a layer. A metal complex's saddle is raised as its reactants are, and any other by the mean of its two sides. There are no hydrogen bonds between unlike species, so NH3 and H2O are hindered too much. In 5678 of our rev-vdW-DF2 calculations of a fragment or a saddle in a layer of another, made after this rule was chosen, the mean rise was 0.52 eV, and 0.80 eV by this rule, whose mean error was 0.50 eV (77% of the rises' mean size). 40% of those layers were of O, CO, Cl or F, and 75% on pure metals. A full layer can jam, since a step's products need their whole size in it, which can give a false lack of growth. Growth can be very sensitive to those sizes: making one residue 7% smaller cut one cycle's a hundredfold, and giving fragments that differ only in H their own sizes, in place of one, moved some onsets by over 200 K, in several functionals alike. The model also assumes that H crowds only H, that bare metal atoms crowd only each other, that a co-reactant's own O, N, halogen, Si, B, Al or Zn species crowd only each other (but for O beside a halide or oxide precursor), and that all the rest crowd each other. In DFT's layers those groups do crowd each other. The assumption stands in for a real layer's defects and for reactions on top of it, so the groups' amounts can add up to more than a real face holds. One further run has a single group. Where a layer was calculated in two cells, and its lone fragment binds more strongly in the wider one than in the narrower, that gain is left out, as is any smaller repulsion."}, "checks_against_measurements": ["This model missed our pass mark against published processes (70% of each outcome right, and temperatures within 50 K, better than guessing their median and 75% in order). So did an earlier version, whose cases guided its changes. It ran at its own doses, on flat faces, and is fitted to no case, but wasn't built blind to any. Growth counted, self-limited or not, at any temperature that the paper tried, unless one foreign solid stayed favoured. The figures are rev-vdW-DF2's. Its new cases are too few for a pass. Of 6 processes that grew the metal, it grew it in 3, but all of those are just old cases with one more dose. In 6 that grew an oxide or a nitride, it grew no metal, but nothing else either. For 7 precursors, its temperatures of decomposition were a mean 219 K from the published ones (42% of the absolute temperature; +162 K with its sign), or 120 K (23%; +40 K) if their carbon can become graphite, against 85 K for guessing their median. Many of the published ones are only upper bounds, and one is disputed. On the old cases, which are no test of the changes, it grew the metal in 19 of the 24 that did (RPBE in 4, and rev-vdW-DF2 in 2 if every adsorbate crowds every other), and wrongly in 3 of the 11 that didn't. It was off by 78 K (16%; +58 K) in 18 lowest reported temperatures of growth, against 47 K for guessing, and by 267 K (50%; +255 K) in 8 of decomposition, or 126 K (24%; +37 K) with graphite, against 86 K. Temperatures outside 50 to 650 °C count as those ends, and without graphite 9 of the 15 precursors didn't decompose below 650 °C. Most of the processes that grew the metal burn the ligands of Ru, Rh or Ir, and none confirms the model's growth from a chloride, or of a silicide or an aluminide.", "The model also missed our pass mark on published processes for Co, Cu, Ni, Pt, W and four nitrides, with no silicide or aluminide among them. They were listed beforehand, but the model was then changed after runs on closely related cycles, and a few weren't calculated. In rev-vdW-DF2 it grew the metal in 13 of 15 that did (7 if every adsorbate crowds every other, and 4 in RPBE), though two of those were only a Cu precursor's own decomposition. The count stayed at 13 until more of nitrogen's steps were added, which made it 14, but that came after these results had been seen, so the gain is no test. It grew the metal in just 2 of 12 more that had been set aside as poorer tests. It grew a conducting nitride in 2 of 10 that did, and only from 450 °C. Of 28 that gave an oxide, another nitride or nothing, it wrongly grew the conductor in 11 (4 with that crowding), and nothing in 14. With O₂ or O₃ as the only co-reactant, all 12 processes of Co, Cu, Ni and W really gave oxides, but it gave the metal in 7. It was off by a mean 122 K (23% of the absolute temperature; +89 K with its sign) in 11 lowest reported temperatures of growth, most of all on the nitrides, against 79 K for guessing their median. In 11 temperatures of decomposition, many only bounds and none on Cu or Ni, it was off by 264 K (51%; +264 K), or 135 K (26%; +84 K) with graphite, against 66 K. Those figures count as 650 °C the 2 that didn't grow below that, and the 7 that didn't decompose (1 with graphite).", "Against the tabulated enthalpies of 26 whole reactions of 12 precursors (halides, carbonyls and RuO₄), for each molecule of precursor, the mean absolute error was 1.57 eV (47% of the mean size) in rev-vdW-DF2, 1.59 (47%) in r²SCAN+rVV10, 1.94 (57%) in optB88-vdW and 1.76 (52%) in RPBE. Every one was too far uphill in every method, so the methods' spread doesn't show this error. VASP repeated three of them in all but RPBE, and was a further 0.05 to 0.36 eV uphill (2% to 13% of the error). In rev-vdW-DF2, 93 differences between them of over 0.3 eV (5.1 on average) were 15% off, and 95% had the right sign. So rev-vdW-DF2 missed our pass mark (0.5 eV and 15%). For 3 that burn two precursors' ligands, the mean absolute error was 5.53 eV (8.9% of the mean size) in rev-vdW-DF2, 4.46 (7.1%) in r²SCAN+rVV10, 5.67 (9.1%) in optB88-vdW and 4.88 (7.8%) in RPBE. So rev-vdW-DF2 missed our pass mark (the same).", "Against 15 barriers of small molecules on Ru, Rh, Ir and NiAl, derived from measurements (three are those of functionals that match molecular beams, one of them RPBE), the mean absolute error was 0.41 eV (46% of the mean size) in rev-vdW-DF2, 0.50 (55%) in r²SCAN+rVV10, 0.35 (39%) in optB88-vdW and 0.16 (18%) in RPBE. On average rev-vdW-DF2 put the 7 from the gas 0.56 eV (77%) too low, the 5 splittings on the surface 0.29 eV (31%) too low and the 3 recombinations 0.28 eV (22%) too high. In rev-vdW-DF2, 29 differences between them of over 0.2 eV (0.87 on average) were 58% off, and 86% had the right sign. So rev-vdW-DF2 missed our pass mark (0.2 eV and 25%, with differences under 50% off and 85% right in sign). RPBE met it. Trends between faces are barely tested. No measured case had a halogen, a precursor or a large ligand, or was on Mo or a silicide.", "Against 9 binding energies of H, O and small molecules on Ru, Rh and Ir, derived from measurements, the mean absolute error was 0.33 eV (29% of the mean size) in rev-vdW-DF2, 0.49 (43%) in r²SCAN+rVV10, 0.33 (29%) in optB88-vdW and 0.29 (25%) in RPBE. In rev-vdW-DF2, all of them were too strong. RPBE's error is mostly that of NH₃ and two alkanes, which it binds too weakly or not at all. In rev-vdW-DF2, 7 differences between them of over 0.2 eV (0.61 on average) were 25% off, and 100% had the right sign. So rev-vdW-DF2 missed our pass mark (0.2 eV and 25%, with differences under 50% off and 85% right in sign). Trends between faces are barely tested. No measured case had a halogen, a precursor or a large ligand, or was on Mo or a compound."], "this_network": {"fragments": 73, "steps": {"with a saddle": 110, "with an estimated top": 3, "dropped, since a fragment of theirs falls apart by itself": 1}, "layers": 13}, "how_steps_are_given": "Each functional's list is the reaction energy and the barrier (electronic, in eV), and log10 of the rate constant per second at 200, 300 and 400 °C. All are for the bare face, and count from reactants that lie apart, so crowding changes them. A rate is the constant times each reactant's coverage, and a landing's is for one site at its dose's pressure. The bonds and the prefactor are rev-vdW-DF2's, and the prefactor goes with the electronic barrier at 300 °C. The lists of fastest steps rank only scissions, chosen transfers and desorption, and not additions or most other reverse steps, which may be faster.", "cycle": {"simulation": "rev-vdW-DF2's at 400 °C", "outcome": "no growth of Mo, with solid C favoured", "route": "A closed route for one unit of film, which doesn't run at any useful rate. It's pieced together from the commonest steps in any of that simulation's cycles, with a preference for taking up a co-reactant and for ordinary by-products.", "net": {"reaction": "Mo(CH2CHCH2)Cp(CO)2(g) + 1/3 CH3OH(g) → Mo(s) + 8/3 CH2CCH2(g) + 1/3 HCHO(g) + 2 CO(g)", "electronic energy, and free energy at 200, 300 and 400 °C with each gas at 1 bar, in eV": {"rev-vdW-DF2": [5.95, 2.64, 2.03, 1.42], "r²SCAN+rVV10": [6.35, 3.04, 2.43, 1.83], "optB88-vdW": [5.8, 2.49, 1.88, 1.28], "RPBE": [5.0, 1.69, 1.08, 0.47]}, "agreement": "The functionals agree on the sign at 300 °C, where they differ by up to 1.35 eV, or 73% of its mean size.", "by_other_methods": {"about": "Enthalpy at 298 K, partly from measurement. The gases and the solid's free atoms are in each method, in Gaussians, with rev-vdW-DF2's vibrations. The atoms condense by their elements' measured enthalpies of sublimation (CRC Handbook, 2000), and a compound forms from its elements in rev-vdW-DF2. It has no spin–orbit coupling, whose lowering of a heavy atom would put deposition further downhill. No rate or simulation uses it. Against the tabulated enthalpies of 12 reductions of gaseous halides and oxides by H₂, the mean absolute error was 0.46 eV (20% of the mean size) in ωB97M-V, 0.55 (23%) in ωB97M(2) and 0.35 (15%) in CCSD(T). So ωB97M-V missed our pass mark (0.5 eV and 15%). On the 26 reactions by which the slabs' methods were checked, the mean absolute error was 0.72 eV (21% of the mean size) in ωB97M-V, 0.85 (25%) in ωB97M(2) and 0.32 (9.4%) in CCSD(T). On the 3 that burn ligands, the mean absolute error was 1.68 eV (2.7% of the mean size) in ωB97M-V, 1.68 (2.7%) in ωB97M(2) and 0.32 (2.1%) in CCSD(T) (on the 1 that gave a value). No scored case had Rh or Ir.", "enthalpy_at_25_°C_eV": {"CCSD(T)": 4.68, "ωB97M-V": 4.18, "ωB97M(2)": 5.16}}}, "doses": [{"dose": "Mo(CH2CHCH2)Cp(CO)2", "sum": "Mo(CH2CHCH2)Cp(CO)2(g) + 2/3 H* → Mo(s) + 8/3 CH2CCH2(g) + 2 CO(g)", "steps": [{"step": "Mo(CH2CHCH2)Cp(CO)2(g) → Mo(CH2CHCH2)Cp(CO)2*", "rev-vdW-DF2": [-4.98, 0.0, 3.7, 3.7, 3.6], "r²SCAN+rVV10": [-5.6, 0.0, 3.7, 3.7, 3.6], "optB88-vdW": [-4.72, 0.0, 3.7, 3.7, 3.6], "RPBE": [-2.25, 0.0, 3.7, 3.7, 3.6]}, {"step": "Mo(CH2CHCH2)Cp(CO)2* → Mo(CH2CHCH2)Cp(CO)* + CO*", "rev-vdW-DF2": [-0.41, 0.57, 7.1, 8.0, 8.7], "r²SCAN+rVV10": [-0.44, 0.56, 7.3, 8.2, 8.8], "optB88-vdW": [-0.29, 0.65, 6.3, 7.4, 8.1], "RPBE": [-0.18, 0.86, 4.0, 5.5, 6.5], "bonds_at_the_saddle": "Mo–C 3.14 Å", "log10_prefactor": 13.1}, {"step": "Mo(CH2CHCH2)Cp(CO)* → Mo(CH2CHCH2)(Cp)* + CO*", "rev-vdW-DF2": [-0.31, 0.02, 12.7, 12.7, 12.8], "r²SCAN+rVV10": [-0.31, 0.01, 12.8, 12.8, 12.8], "optB88-vdW": [-0.29, 0.01, 12.8, 12.8, 12.8], "RPBE": [-0.53, 0.0, 12.9, 12.9, 12.9], "bonds_at_the_saddle": "Mo–C 2.41 Å", "log10_prefactor": 12.9}, {"step": "Mo(CH2CHCH2)(Cp)* → Mo(Cp)* + CH2CHCH2*", "rev-vdW-DF2": [-0.43, 0.4, 9.5, 10.1, 10.6], "r²SCAN+rVV10": [-0.45, 0.39, 9.6, 10.2, 10.7], "optB88-vdW": [-0.54, 0.43, 9.2, 9.9, 10.4], "RPBE": [-0.85, 0.59, 7.5, 8.5, 9.2], "bonds_at_the_saddle": "Mo–C 2.95 Å", "log10_prefactor": 13.7}, {"step": "Mo(Cp)* → Mo(cyclo[CCHCHCHCH])* + H*", "rev-vdW-DF2": [0.25, 1.21, 1.3, 3.3, 4.7], "r²SCAN+rVV10": [0.19, 1.29, 0.4, 2.6, 4.1], "optB88-vdW": [0.32, 1.26, 0.8, 2.8, 4.3], "RPBE": [0.67, 1.32, 0.1, 2.3, 3.9], "bonds_at_the_saddle": "C–H 1.67 Å", "log10_prefactor": 14.0}, {"step": "Mo(cyclo[CCHCHCHCH])* → Mo* + cyclo[CCHCHCHCH]*", "rev-vdW-DF2": [0.21, 0.76, 4.9, 6.3, 7.2], "r²SCAN+rVV10": [0.27, 0.83, 4.1, 5.6, 6.7], "optB88-vdW": [0.18, 0.75, 5.0, 6.3, 7.3], "RPBE": [0.13, 0.78, 4.6, 6.0, 7.0], "bonds_at_the_saddle": "Mo–C 2.76 Å", "log10_prefactor": 12.9}, {"step": "cyclo[CCHCHCHCH]* → cyclo[CCCHCHCH]* + H*", "rev-vdW-DF2": [-0.74, 0.36, 10.8, 11.1, 11.4], "r²SCAN+rVV10": [-0.84, 0.35, 10.9, 11.2, 11.5], "optB88-vdW": [-0.61, 0.53, 8.9, 9.6, 10.1], "RPBE": [-0.52, 0.62, 8.0, 8.9, 9.5], "bonds_at_the_saddle": "C–H 1.45 Å", "log10_prefactor": 14.3}, {"step": "cyclo[CCCHCHCH]* → CHCHCHCC*", "rev-vdW-DF2": [-0.28, 0.9, 4.4, 6.0, 7.1], "r²SCAN+rVV10": [-0.32, 0.9, 4.4, 6.0, 7.1], "optB88-vdW": [-0.26, 0.94, 3.9, 5.6, 6.8], "RPBE": [-0.19, 0.99, 3.4, 5.2, 6.4], "bonds_at_the_saddle": "C–C 1.89 Å", "log10_prefactor": 13.9}, {"step": "CHCHCHCC* → CCHCHCC* + H*", "rev-vdW-DF2": [-0.03, 0.69, 7.7, 8.7, 9.4], "r²SCAN+rVV10": [-0.03, 0.73, 7.2, 8.3, 9.1], "optB88-vdW": [0.03, 0.77, 6.8, 8.0, 8.8], "RPBE": [0.04, 0.73, 7.3, 8.3, 9.1], "bonds_at_the_saddle": "C–H 1.63 Å", "log10_prefactor": 14.8}, {"step": "CCHCHCC* → CHCC* + CHC*", "rev-vdW-DF2": [-0.33, 1.19, 2.0, 4.1, 5.5], "r²SCAN+rVV10": [-0.54, 1.13, 2.6, 4.6, 6.0], "optB88-vdW": [-0.25, 1.29, 0.9, 3.1, 4.7], "RPBE": [-0.26, 1.32, 0.6, 2.9, 4.5], "bonds_at_the_saddle": "C–C 1.85 Å", "log10_prefactor": 14.5}, {"step": "CH2CHCH2* → CH2CCH2* + H*", "rev-vdW-DF2": [-0.09, 0.75, 6.2, 7.4, 8.2], "r²SCAN+rVV10": [-0.12, 0.8, 5.6, 6.9, 7.8], "optB88-vdW": [-0.06, 0.81, 5.6, 6.8, 7.7], "RPBE": [-0.01, 0.82, 5.5, 6.7, 7.6], "bonds_at_the_saddle": "C–H 1.71 Å", "log10_prefactor": 14.0}, {"step": "CHC* → C2* + H*", "rev-vdW-DF2": [-0.3, 0.45, 9.4, 10.1, 10.6], "r²SCAN+rVV10": [-0.37, 0.44, 9.4, 10.1, 10.6], "optB88-vdW": [-0.32, 0.48, 9.1, 9.8, 10.3], "RPBE": [-0.32, 0.45, 9.3, 10.0, 10.5], "bonds_at_the_saddle": "C–H 1.50 Å", "log10_prefactor": 14.0}, {"step": "Mo* → Mo(s)", "reaction_energy_eV": {"rev-vdW-DF2": -0.21, "r²SCAN+rVV10": -0.24, "optB88-vdW": -0.19, "RPBE": -0.17}}, {"step": "CH2CCH2* → CH2CCH2(g)", "times": "8/3", "rev-vdW-DF2": [2.63, 2.63, -10.4, -5.6, -2.2], "r²SCAN+rVV10": [2.91, 2.91, -13.4, -8.0, -4.3], "optB88-vdW": [2.56, 2.56, -9.6, -4.9, -1.7], "RPBE": [1.7, 1.7, -0.5, 2.6, 4.8], "log10_prefactor": 17.6}, {"step": "CHCC* + H* → CH2CC*", "times": "5/3", "rev-vdW-DF2": [0.01, 0.71, 5.1, 6.4, 7.3], "r²SCAN+rVV10": [0.11, 0.82, 3.9, 5.5, 6.5], "optB88-vdW": [-0.02, 0.75, 4.6, 6.0, 7.0], "RPBE": [-0.06, 0.73, 4.8, 6.2, 7.2], "bonds_at_the_saddle": "C–H 1.50 Å", "log10_prefactor": 12.6}, {"step": "CH2CC* + H* → CH2CCH*", "times": "5/3", "rev-vdW-DF2": [0.34, 0.87, 3.8, 5.4, 6.6], "r²SCAN+rVV10": [0.4, 0.94, 3.1, 4.8, 6.1], "optB88-vdW": [0.36, 0.91, 3.4, 5.1, 6.2], "RPBE": [0.38, 0.91, 3.4, 5.1, 6.3], "bonds_at_the_saddle": "C–H 1.53 Å", "log10_prefactor": 13.1}, {"step": "CH2CCH* + H* → CH2CCH2*", "times": "5/3", "rev-vdW-DF2": [0.79, 1.03, 1.8, 3.7, 5.1], "r²SCAN+rVV10": [0.9, 1.12, 0.9, 3.0, 4.4], "optB88-vdW": [0.63, 1.07, 1.3, 3.4, 4.8], "RPBE": [0.56, 1.07, 1.4, 3.4, 4.8], "bonds_at_the_saddle": "C–H 1.46 Å", "log10_prefactor": 12.8}, {"step": "CO* → C* + O*", "times": "1/3", "rev-vdW-DF2": [-0.9, 0.64, 6.4, 7.5, 8.3], "r²SCAN+rVV10": [-0.99, 0.66, 6.3, 7.4, 8.2], "optB88-vdW": [-0.9, 0.64, 6.4, 7.5, 8.3], "RPBE": [-0.62, 0.81, 4.6, 6.0, 7.0], "bonds_at_the_saddle": "C–O 1.76 Å", "log10_prefactor": 13.2}, {"step": "C2* + O* → CCO*", "times": "1/3", "rev-vdW-DF2": [1.1, 1.76, -5.7, -2.5, -0.2], "r²SCAN+rVV10": [1.18, 1.82, -6.4, -3.0, -0.7], "optB88-vdW": [1.12, 1.76, -5.7, -2.5, -0.2], "RPBE": [0.87, 1.62, -4.3, -1.2, 0.9], "bonds_at_the_saddle": "C–O 1.70 Å", "log10_prefactor": 13.0}, {"step": "CCO* → CO* + C*", "times": "1/3", "rev-vdW-DF2": [0.58, 0.72, 5.8, 7.1, 8.0], "r²SCAN+rVV10": [0.63, 0.75, 5.5, 6.9, 7.8], "optB88-vdW": [0.54, 0.69, 6.2, 7.4, 8.3], "RPBE": [0.52, 0.65, 6.6, 7.7, 8.6], "bonds_at_the_saddle": "C–C 2.15 Å", "log10_prefactor": 13.5}, {"step": "C2* + C* → CCC*", "times": "2/3", "rev-vdW-DF2": [1.1, 1.81, -6.4, -3.0, -0.7], "r²SCAN+rVV10": [1.14, 1.89, -7.4, -3.8, -1.3], "optB88-vdW": [1.02, 1.7, -5.3, -2.1, 0.1], "RPBE": [1.04, 1.68, -5.1, -1.9, 0.3], "bonds_at_the_saddle": "C–C 1.97 Å", "log10_prefactor": 12.8}, {"step": "CCC* + H* → CHCC*", "times": "2/3", "rev-vdW-DF2": [-0.58, 0.65, 5.7, 6.9, 7.7], "r²SCAN+rVV10": [-0.55, 0.7, 5.2, 6.5, 7.4], "optB88-vdW": [-0.56, 0.75, 4.6, 6.0, 7.0], "RPBE": [-0.61, 0.76, 4.5, 5.9, 6.9], "bonds_at_the_saddle": "C–H 1.56 Å", "log10_prefactor": 12.6}, {"step": "CO* → CO(g)", "times": "2", "rev-vdW-DF2": [2.03, 2.03, -5.0, -1.3, 1.3], "r²SCAN+rVV10": [2.18, 2.18, -6.6, -2.6, 0.1], "optB88-vdW": [1.92, 1.92, -3.8, -0.3, 2.1], "RPBE": [1.42, 1.42, 1.5, 4.0, 5.8], "log10_prefactor": 16.6}]}, {"dose": "CH3OH", "sum": "1/3 CH3OH(g) → 1/3 HCHO(g) + 2/3 H*", "steps": [{"step": "CH3OH(g) → CH3OH*", "times": "1/3", "rev-vdW-DF2": [-0.91, 0.0, 5.2, 5.1, 5.1], "r²SCAN+rVV10": [-1.03, 0.0, 5.2, 5.1, 5.1], "optB88-vdW": [-0.93, 0.0, 5.2, 5.1, 5.1], "RPBE": [-0.39, 0.0, 5.2, 5.1, 4.9]}, {"step": "CH3OH* → CH3O* + H*", "times": "1/3", "rev-vdW-DF2": [-1.11, 0.43, 10.4, 10.8, 11.2], "r²SCAN+rVV10": [-1.26, 0.49, 9.7, 10.3, 10.7], "optB88-vdW": [-1.16, 0.43, 10.3, 10.8, 11.1], "RPBE": [-0.92, 0.54, 9.2, 9.9, 10.4], "bonds_at_the_saddle": "O–H 1.31 Å", "log10_prefactor": 14.6}, {"step": "CH3O* → HCHO* + H*", "times": "1/3", "rev-vdW-DF2": [-0.14, 0.64, 7.0, 7.9, 8.6], "r²SCAN+rVV10": [-0.19, 0.67, 6.7, 7.7, 8.3], "optB88-vdW": [-0.09, 0.74, 5.9, 7.0, 7.8], "RPBE": [-0.02, 0.81, 5.3, 6.5, 7.3], "bonds_at_the_saddle": "C–H 1.58 Å", "log10_prefactor": 13.6}, {"step": "HCHO* → HCHO(g)", "times": "1/3", "rev-vdW-DF2": [2.2, 2.2, -5.7, -1.8, 0.9], "r²SCAN+rVV10": [2.46, 2.46, -8.5, -4.1, -1.0], "optB88-vdW": [2.19, 2.19, -5.7, -1.7, 1.0], "RPBE": [1.49, 1.49, 1.8, 4.4, 6.2], "log10_prefactor": 17.5}]}]}, "competing_reactions": {"fastest_steps_of_each_reactant_and_ligand": {"Mo(CH2CHCH2)Cp(CO)2*": [{"step": "Mo(CH2CHCH2)Cp(CO)2* → Mo(CH2CHCH2)Cp(CO)* + CO*", "values": "as above"}, {"step": "Mo(CH2CHCH2)Cp(CO)2* → Mo(cyclo[CCHCHCHCH])(CH2CHCH2)(CO)2* + H*", "rev-vdW-DF2": [0.0, 0.69, 6.6, 7.6, 8.3], "r²SCAN+rVV10": [-0.04, 0.74, 6.1, 7.2, 7.9], "optB88-vdW": [-0.01, 0.78, 5.7, 6.8, 7.6], "RPBE": [-0.02, 0.9, 4.4, 5.8, 6.7], "bonds_at_the_saddle": "C–H 1.53 Å", "log10_prefactor": 13.6}, {"step": "Mo(CH2CHCH2)Cp(CO)2* → Mo(CH2CCH2)Cp(CO)2* + H*", "rev-vdW-DF2": [-0.39, 0.96, 3.5, 5.1, 6.2], "r²SCAN+rVV10": [-0.39, 1.1, 2.0, 3.9, 5.2], "optB88-vdW": [-0.41, 0.97, 3.4, 5.0, 6.2], "RPBE": [-0.33, 1.09, 2.2, 4.0, 5.3], "bonds_at_the_saddle": "C–H 1.63 Å", "log10_prefactor": 13.5}, {"step": "Mo(CH2CHCH2)Cp(CO)2* → Mo(CH2CHCH2)Cp(CO)2(g)", "rev-vdW-DF2": [4.98, 4.98, -34.2, -24.8, -18.2], "r²SCAN+rVV10": [5.6, 5.6, -40.8, -30.3, -22.9], "optB88-vdW": [4.72, 4.72, -31.5, -22.6, -16.3], "RPBE": [2.25, 2.25, -5.2, -0.8, 2.2], "log10_prefactor": 19.0}], "CH3OH*": [{"step": "CH3OH* → CH3O* + H*", "values": "as above"}, {"step": "CH3OH* → CH3OH(g)", "rev-vdW-DF2": [0.91, 0.91, 6.9, 8.4, 9.4], "r²SCAN+rVV10": [1.03, 1.03, 5.5, 7.3, 8.5], "optB88-vdW": [0.93, 0.93, 6.6, 8.2, 9.2], "RPBE": [0.39, 0.39, 12.4, 12.9, 13.1], "log10_prefactor": 16.3}, {"step": "CH3OH* → CH2OH* + H*", "rev-vdW-DF2": [-0.33, 0.81, 5.3, 6.5, 7.4], "r²SCAN+rVV10": [-0.47, 0.86, 4.8, 6.1, 7.1], "optB88-vdW": [-0.28, 0.88, 4.6, 5.9, 6.9], "RPBE": [-0.07, 0.92, 4.1, 5.6, 6.6], "bonds_at_the_saddle": "C–H 1.48 Å", "log10_prefactor": 13.7}], "CH2CHCH2*": [{"step": "CH2CHCH2* → CH2CCH2* + H*", "values": "as above"}], "(Cp)*": [{"step": "(Cp)* → cyclo[CCHCHCHCH]* + H*", "rev-vdW-DF2": [-0.03, 0.94, 4.0, 5.5, 6.6], "r²SCAN+rVV10": [-0.14, 0.99, 3.5, 5.1, 6.2], "optB88-vdW": [0.03, 1.03, 3.1, 4.8, 5.9], "RPBE": [0.1, 1.05, 2.9, 4.6, 5.8], "bonds_at_the_saddle": "C–H 1.58 Å", "log10_prefactor": 13.8}], "CO*": [{"step": "CO* → C* + O*", "values": "as above"}, {"step": "CO* → CO(g)", "values": "as above"}]}, "the_precursor_alone": {"about": "One dose and purge of the precursor on the clean face at 400 °C, in rev-vdW-DF2's simulation.", "gases_given_off_less_taken_up_per_nm2": {"H2(g)": 6.5, "CO(g)": 2.2, "Mo(CH2CHCH2)Cp(CO)2(g)": -1.4, "CH3CHCH2(g)": 0.078, "CH2CCH2(g)": 0.071}, "left_on_each_nm2": {"C2*": 5.6, "Mo*": 0.97, "O*": 0.55}, "one_of_its_routes": "Mo(CH2CHCH2)Cp(CO)2(g) → Mo(s) + 2 CO(g) + 5 H2(g) + 4 C2*", "steps": [{"step": "Mo(CH2CHCH2)Cp(CO)2(g) → Mo(CH2CHCH2)Cp(CO)2*", "values": "as above"}, {"step": "Mo(CH2CHCH2)Cp(CO)2* → Mo(CH2CHCH2)Cp(CO)* + CO*", "values": "as above"}, {"step": "Mo(CH2CHCH2)Cp(CO)* → Mo(CH2CHCH2)(Cp)* + CO*", "values": "as above"}, {"step": "Mo(CH2CHCH2)(Cp)* → Mo(Cp)* + CH2CHCH2*", "values": "as above"}, {"step": "Mo(Cp)* → Mo(cyclo[CCHCHCHCH])* + H*", "values": "as above"}, {"step": "Mo(cyclo[CCHCHCHCH])* → Mo* + cyclo[CCHCHCHCH]*", "values": "as above"}, {"step": "cyclo[CCHCHCHCH]* → cyclo[CCCHCHCH]* + H*", "values": "as above"}, {"step": "cyclo[CCCHCHCH]* → CHCHCHCC*", "values": "as above"}, {"step": "CHCHCHCC* → CCHCHCC* + H*", "values": "as above"}, {"step": "CCHCHCC* → CHCC* + CHC*", "values": "as above"}, {"step": "CH2CHCH2* → CH2CCH2* + H*", "values": "as above"}, {"step": "CH2CCH2* → CH2CCH* + H*", "rev-vdW-DF2": [-0.79, 0.25, 11.6, 11.8, 11.9], "r²SCAN+rVV10": [-0.9, 0.22, 11.8, 12.0, 12.1], "optB88-vdW": [-0.63, 0.44, 9.5, 10.0, 10.4], "RPBE": [-0.56, 0.51, 8.8, 9.5, 10.0], "bonds_at_the_saddle": "C–H 1.46 Å", "log10_prefactor": 13.9}, {"step": "CH2CCH* → CH2CC* + H*", "rev-vdW-DF2": [-0.34, 0.53, 8.7, 9.5, 10.1], "r²SCAN+rVV10": [-0.4, 0.53, 8.6, 9.4, 10.1], "optB88-vdW": [-0.36, 0.55, 8.4, 9.3, 9.9], "RPBE": [-0.38, 0.53, 8.6, 9.5, 10.1], "bonds_at_the_saddle": "C–H 1.53 Å", "log10_prefactor": 14.1}, {"step": "CH2CC* → CHCC* + H*", "rev-vdW-DF2": [-0.01, 0.7, 6.9, 8.0, 8.8], "r²SCAN+rVV10": [-0.11, 0.71, 6.9, 8.0, 8.8], "optB88-vdW": [0.02, 0.78, 6.1, 7.4, 8.2], "RPBE": [0.06, 0.79, 5.9, 7.2, 8.1], "bonds_at_the_saddle": "C–H 1.50 Å", "log10_prefactor": 14.2}, {"step": "CHCC* → CCC* + H*", "times": "2", "rev-vdW-DF2": [0.58, 1.24, 0.6, 2.7, 4.2], "r²SCAN+rVV10": [0.55, 1.25, 0.6, 2.7, 4.2], "optB88-vdW": [0.56, 1.3, -0.1, 2.2, 3.7], "RPBE": [0.61, 1.38, -0.8, 1.5, 3.2], "bonds_at_the_saddle": "C–H 1.56 Å", "log10_prefactor": 13.6}, {"step": "CCC* → C2* + C*", "times": "2", "rev-vdW-DF2": [-1.1, 0.71, 5.5, 6.8, 7.7], "r²SCAN+rVV10": [-1.14, 0.76, 5.0, 6.4, 7.4], "optB88-vdW": [-1.02, 0.68, 5.9, 7.1, 8.0], "RPBE": [-1.04, 0.64, 6.3, 7.4, 8.2], "bonds_at_the_saddle": "C–C 1.97 Å", "log10_prefactor": 13.1}, {"step": "CHC* → C2* + H*", "values": "as above"}, {"step": "CO* → CO(g)", "times": "2", "values": "as above"}, {"step": "2 C* → C2*", "rev-vdW-DF2": [-0.78, 1.27, -0.8, 1.6, 3.3], "r²SCAN+rVV10": [-0.82, 1.28, -0.8, 1.6, 3.2], "optB88-vdW": [-0.76, 1.18, 0.2, 2.4, 4.0], "RPBE": [-0.76, 1.16, 0.5, 2.6, 4.2], "bonds_at_the_saddle": "C–C 3.21 Å", "log10_prefactor": 12.8}, {"step": "2 H* → H2*", "times": "5", "rev-vdW-DF2": [0.9, 1.0, 2.9, 4.7, 6.0], "r²SCAN+rVV10": [1.05, 1.12, 1.6, 3.7, 5.1], "optB88-vdW": [0.91, 1.03, 2.6, 4.5, 5.8], "RPBE": [0.9, 1.0, 2.9, 4.7, 6.0], "bonds_at_the_saddle": "H–H 1.21 Å", "log10_prefactor": 13.5}, {"step": "H2* → H2(g)", "times": "5", "rev-vdW-DF2": [0.22, 0.22, 12.4, 12.7, 12.9], "r²SCAN+rVV10": [0.3, 0.3, 11.6, 12.0, 12.3], "optB88-vdW": [0.19, 0.19, 12.8, 13.0, 13.1], "RPBE": [0.03, 0.03, 13.0, 13.1, 13.1], "log10_prefactor": 14.7}, {"step": "Mo* → Mo(s)", "values": "as above"}]}, "by_thermodynamics": {"about": "Each reactant's most favourable overall reaction by itself or with the film, whatever its rate, among the calculated solids and this network's gases, by rev-vdW-DF2's free energy at 300 °C.", "Mo(CH2CHCH2)Cp(CO)2": {"reaction": "20 Mo(s) + Mo(CH2CHCH2)Cp(CO)2(g) → 10 Mo2C(s) + MoO2(s) + 5 H2(g)", "electronic energy, and free energy at 200, 300 and 400 °C with each gas at 1 bar, in eV": {"rev-vdW-DF2": [-9.21, -12.23, -12.58, -12.96], "r²SCAN+rVV10": [-8.45, -11.48, -11.83, -12.21], "optB88-vdW": [-8.87, -11.89, -12.24, -12.62], "RPBE": [-5.31, -8.34, -8.69, -9.06]}, "agreement": "The functionals agree on the sign at 300 °C, where they differ by up to 3.89 eV, or 34% of its mean size."}, "CH3OH": {"reaction": "5/2 Mo(s) + CH3OH(g) → Mo2C(s) + 1/2 MoO2(s) + 2 H2(g)", "electronic energy, and free energy at 200, 300 and 400 °C with each gas at 1 bar, in eV": {"rev-vdW-DF2": [-1.41, -2.13, -2.19, -2.26], "r²SCAN+rVV10": [-1.32, -2.03, -2.09, -2.16], "optB88-vdW": [-1.53, -2.25, -2.31, -2.38], "RPBE": [-0.63, -1.35, -1.41, -1.48]}, "agreement": "The functionals agree on the sign at 300 °C, where they differ by up to 0.90 eV, or 45% of its mean size."}}, "decomposition_in_the_gas": {"method": "Single points in Gaussian bases in our DFT code, on PBE0-D3(BJ) structures, for the single steps that a search with the learned potential OrbMol-v2 found likeliest. Saddles have transition-state theory's rates, and bonds that break without one a ceiling, from rejoining at every collision. The rates are for 10 Pa of the vapour in 100 Pa of N2, and are forward ones alone, so less is lost where the products rejoin. Surfaces, chains and routes of several steps aren't counted, and can be far faster. Against 5 measured rates of silanes' and aluminium alkyls' eliminations at high pressure, the rates were off by a mean factor of 18.1 in ωB97M-V, 19.8 in PBE0-D3(BJ) and 86.0 in r²SCAN-D4. As free-energy barriers, in ωB97M-V, 8 differences between them of over 0.2 eV (0.68 on average) were 29% off, and 100% had the right sign. So ωB97M-V missed our pass mark (tenfold, with differences under 50% off and 85% right in sign). No transition metal's rate was checked, nor the slowing at low pressure. These rates aren't in the simulation.", "Mo(CH2CHCH2)Cp(CO)2": {"fastest_at_400_°C": "Mo(CH2CHCH2)Cp(CO)2 → Mo(CH2CHCH2)Cp(CO) + CO", "log10 of a ceiling on the calculated channels' forward rate per second at 200, 300 and 400 °C": {"ωB97M-V": [-2.1, 1.5, 4.0], "PBE0-D3(BJ)": [-6.0, -1.7, 1.3], "r²SCAN-D4": [-6.8, -2.4, 0.7], "ωB97M(2)": [-4.1, -0.2, 2.6], "CCSD(T)": [-3.4, 0.4, 3.1]}}, "CH3OH": {"fastest_at_400_°C": "CH3OH → CH3 + OH", "log10 of a ceiling on the calculated channels' forward rate per second at 200, 300 and 400 °C": {"ωB97M-V": [-27.2, -20.1, -15.0], "PBE0-D3(BJ)": [-26.3, -19.3, -14.4], "r²SCAN-D4": [-24.5, -17.9, -13.2], "ωB97M(2)": [-27.5, -20.3, -15.2], "CCSD(T)": [-26.8, -19.7, -14.8]}}}}, "simulated_growth": {"about": "Simulated every 25 °C. Growth is the metal's atoms a nm² in the last cycle, and counts from 0.15. It's unlimited, as in chemical vapour deposition, if it's over 30 or if a dose of the precursor by itself still deposits over a quarter as much after 200 to 1,900 s of it, on the shared steps, which lack any traps or routes that this cycle's add. That deposit may then still be changing, by tenfold or more. What one reactant deposits otherwise is named at about that share, and etching is a net loss of the metal. Such rates assume an endless supply of gas. Self-limited growth needn't be saturated, since the cycle may clear the residues that stop a reactant by itself. A window is where growth is self-limited, the metal's share of the deposit is within 9 at.% of the film's, the precursor doesn't go on depositing with its residues, and no foreign solid is named. One is named only if it's favoured at the end of every dose (in unlimited growth, of the precursor's), among the elements and the incomplete set of compounds, nearly all binary, that were calculated. The face also has to hold over one atom a nm² of each of its foreign elements, even if only in whole ligands, so a solid may be favoured within a window too. Of several, the one that gains most for each of its atoms is named, though another may be more stable. All four functionals put every checked deposition from a halide, a carbonyl or RuO4 too far uphill, by about half of its enthalpy's mean size, so a lack of growth, or etching, may be false even where they agree.", "doubt": "As the precursor lands, a ligand already lets go of much of its hold on the metal, so its binding includes that, and its first barriers aren't those of the whole molecule. Whether a search finds such a form is partly chance, and can make similar precursors' binding differ by over 2 eV. The precursor's carbon has no sink in the model's main runs, so any that stays shuts the face, and limits the growth by assumption. A lack of deposition by the precursor alone, or a window's upper end, is therefore no sign that it's stable. In the other limit, if its carbon can also become graphite with no barrier, which may be too easy, the precursor alone first goes on depositing at 150 °C in rev-vdW-DF2. Only bare C atoms and chains become graphite, so any other fragments can jam the face, and delay that by over 100 K.", "rev-vdW-DF2": {"outcomes": {"50 °C": "no growth of Mo, with solid C favoured", "75 °C": "no growth of Mo, with solid MoC favoured", "100 to 500 °C": "no growth of Mo, with solid C favoured", "525 to 625 °C": "no growth of Mo, with solid MoC favoured", "650 °C": "no growth of Mo, with solid C favoured"}, "°C": [100, 150, 200, 250, 300, 350, 400], "Mo in a cycle": [0, 0, 0, 0, 0, 0, 0], "Mo from the precursor alone, with no sink for its carbon": [0.0064, 0, 0, 0, 0, 0, 0], "Mo from the precursor alone, if its residues can form solids, and its carbon graphite, with no barrier": [0.0073, 1.1, 3.2, 32, 110, 85, 86], "C left in broken ligands by its first dose": [6.3, 13, 12, 10, 11, 11, 11], "at_400_°C_where_the_cycles_give_no_growth": {"left_on_each_nm2": {"C2*": 6.5, "O*": 2.6, "Mo*": 0.97}}}, "r²SCAN+rVV10": {"outcomes": {"50 to 650 °C": "no growth of Mo, with solid C favoured"}, "°C": [100, 150, 200, 250, 300, 350, 400], "Mo in a cycle": [0, 0, 0, 0, 0, 0, 0], "Mo from the precursor alone, with no sink for its carbon": [0.013, 0, 0, 0, 0, 0, 0], "Mo from the precursor alone, if its residues can form solids, and its carbon graphite, with no barrier": [0.01, 0.57, 5.6, 110, 1300, 8200, 28000], "C left in broken ligands by its first dose": [6.5, 11, 13, 12, 11, 11, 10], "at_400_°C_where_the_cycles_give_no_growth": {"left_on_each_nm2": {"C2*": 7.1, "O*": 2.9, "Mo*": 0.56}}}, "optB88-vdW": {"outcomes": {"50 to 650 °C": "no growth of Mo, with solid C favoured"}, "°C": [100, 150, 200, 250, 300, 350, 400], "Mo in a cycle": [0, 0, 0, 0, 0, 0, 0], "Mo from the precursor alone, with no sink for its carbon": [0.0066, 0, 0, 0, 0, 0, 0], "Mo from the precursor alone, if its residues can form solids, and its carbon graphite, with no barrier": [0.0067, 0.17, 1.1, 1.6, 0.47, 0.96, 11], "C left in broken ligands by its first dose": [7.1, 12, 12, 11, 10, 10, 10], "at_400_°C_where_the_cycles_give_no_growth": {"left_on_each_nm2": {"C2*": 6.7, "O*": 3.1, "Mo*": 1.2}}}, "RPBE": {"outcomes": {"50 to 300 °C": "no growth of Mo, with solid C favoured", "325 to 650 °C": "no growth of Mo, with solid Mo2C favoured"}, "°C": [100, 150, 200, 250, 300, 350, 400], "Mo in a cycle": [0, 0, 0, 0, 0, 0, 0], "Mo from the precursor alone, with no sink for its carbon": [0, 0, 0, 0, 0, 0, 0], "Mo from the precursor alone, if its residues can form solids, and its carbon graphite, with no barrier": [0, 0, 0, 0, 0, 0.0068, 0.008], "C left in broken ligands by its first dose": [10, 9.3, 9.8, 9.0, 8.9, 9.6, 9.8], "at_400_°C_where_the_cycles_give_no_growth": {"left_on_each_nm2": {"C2*": 5.8, "Mo*": 1.9, "O*": 0.52}, "most_limiting_step": "None was confirmed. Making CCO* → CO* + C* ten times faster both ways raises the growth a few cycles later from 0.00019 to 0.0037, the most of 40 tried that pile up no residue, but that gain fades. Over the last 20 of 200 more cycles the mean growth is 3.8e-05 with that haste, and 4.8e-05 without. No other step was followed so long."}}, "rev-vdW-DF2, if every adsorbate crowds every other": {"50 to 75 °C": "no growth of Mo, with solid MoC favoured", "100 to 550 °C": "no growth of Mo, with solid C favoured", "575 to 650 °C": "no growth of Mo, with solid MoC favoured"}}, "one_simulated_cycle": {"about": "Cycle 100 of rev-vdW-DF2's simulation at 400 °C, on each nm². Only the largest amounts are given.", "doses": [{"dose": "Mo(CH2CHCH2)Cp(CO)2", "gases_given_off_less_taken_up": {}, "left_after_its_purge": {"C2*": 6.5, "O*": 2.6, "Mo*": 0.97}}, {"dose": "CH3OH", "gases_given_off_less_taken_up": {"H2(g)": 0.36, "CH3OH(g)": -0.36, "HCHO(g)": 0.36}, "left_after_its_purge": {"C2*": 6.5, "O*": 2.6, "Mo*": 0.97}}]}, "simulated_window_up_to_400_°C": {"rev-vdW-DF2": "none", "r²SCAN+rVV10": "none", "optB88-vdW": "none", "RPBE": "none", "agreement": "No functional has one.", "rev-vdW-DF2, if every adsorbate crowds every other": "none"}}